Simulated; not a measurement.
{"material": "amorphous SiO₂/largely crystalline HfO₂ with an oxide layer of 50% La and 50% U", "family": "dipole layers between amorphous silica and largely crystalline hafnia", "design": {"dopant": "U", "codopant": "La", "share": 50}, "added_cations_1e14_per_cm2": {"La": 3.63, "U": 3.63}, "method": "Learned potentials made this structure. NEP89 quenched the two films, and PET-MAD relaxed them, and then, with every mass set to 25 u, melted the middle of the stack at 5000 K, held it at 3200 K for 4.5 ps, cooled it to 1400 K in 9 ps and then to 100 K, and relaxed it. r²SCAN at 500 eV (PAW, Γ point, dipole correction) then relaxed it for up to 12 steps, towards 0.12 eV/Å. Atoms tagged 0 stayed where the potentials put them, and those tagged 2 moved as one body. The undoped stacks' and crystalline oxides' values were calculated beforehand in the DFT code, with the same PAW files. A threshold shift is the vacuum step of a blank, which is the same stack with a layer of HfO₂, less this stack's.", "check_against_measurements": "This method missed its check: for six elements, differences between mean shifts were 0.32 V off, where 0.25 was allowed and predicting no change gives 0.44. That supports a large change's direction, and not its size. The other quantities are unchecked. No measured shift was compared for U.", "limits": "There is no silicon channel, gate metal or fixed charge, and the layer was put at the interface by hand. The potentials have no explicit long-range electrostatics. PET-MAD's energies favour large dipoles more than r²SCAN's do, so it probably exaggerates differences between layers. The slab's free faces can set its gap. The melt's height is fixed by an assumed volume for each oxide, which the added thickness mostly repeats.", "note": "This is one small glass. Its step scatters from glass to glass by 0.6 to 1.2 V, depending on the layer, so only the mean of many is a prediction. A state's shares are as the DFT code divides it among the atoms, and another division would give other shares.", "zero_of_the_shifts": "The blank only adds HfO₂ to HfO₂, which should shift nothing, yet its vacuum step lies 0.26 ± 0.05 V from that of the stack with no layer, for an unknown cause. So the zero of these shifts is unsure by about that much, and those from the blank were mostly more negative than the measured ones.", "threshold_shift_of_all_cells_V": {"mean": -0.339, "standard_error": 0.064, "cells": 125, "mean_from_the_stack_with_no_layer": -0.081}, "r2SCAN": {"vacuum_step_hafnia_less_silica_eV": -0.945, "slab_gap_eV": 1.039, "highest_filled_state_shares": {"Si": 0.0, "O": 0.91, "Hf": 0.02, "La": 0.01, "U": 0.05}, "lowest_empty_state_shares": {"Si": 0.0, "O": 0.1, "Hf": 0.01, "La": 0.0, "U": 0.9}, "threshold_shift_V": -0.972, "largest_force_left_eV_per_angstrom": 0.647, "dopants": {"La": {"effective_coordination_number": 6.04, "oxygen_bond_angstrom": 2.462, "share_of_its_oxygens_on_Si": 0.46, "share_of_its_oxygens_on_Hf": 0.5}, "U": {"effective_coordination_number": 4.7, "oxygen_bond_angstrom": 2.019, "share_of_its_oxygens_on_Si": 0.11, "share_of_its_oxygens_on_Hf": 0.68}}, "Si_O_Si_bridges": 43, "oxygens_on_one_Si": 10, "O_O_bonds": 0}, "structure_from_the_learned_potentials": {"cell_angstrom": [10.5, 10.5, 30.0], "elements": "Si Si O O Si O Si O O O O O Si O O O Si O O O O Si O O Si O O O O O Si O O O O O O Si O O Si O O O Si O O O O O O Si O Si O O O Si O Si Si O Si Si Si Si Si O Si O Si O O O O Hf O Hf O O Hf O O Hf Hf Hf O Hf Hf O Hf O O O O O O O O Hf Hf O O O Hf Hf O Hf O O O O O Hf O O Hf Hf O O O Hf O O O O O Hf O O O Hf Hf O O O O Hf Hf Hf O O O O O O O O O O La U U O U O U O O O O O O La O La O La O O", "tags": "11101100101010010100111100111001100011101110011100100000011110100000011022212222111112112111122221212221221222112112221111211121112221221121212111111111111111111111111111", "positions_angstrom": [[8.974, 7.207, 11.645], [1.95, 2.606, 14.415], [9.36, 7.584, 10.095], [8.092, 8.083, 7.781], [0.16, 2.822, 9.121], [6.318, 9.035, 14.249], [3.524, 4.917, 7.806], [3.116, 3.634, 6.862], [0.005, 1.696, 10.226], [4.098, 6.416, 5.314], [2.084, 4.531, 11.605], [0.769, 2.7, 5.885], [0.288, 0.196, 10.7], [2.774, 8.664, 6.284], [2.64, 6.227, 7.447], [5.4, 2.221, 9.539], [5.498, 5.743, 5.947], [10.057, 4.113, 9.967], [1.29, 6.825, 5.359], [4.812, 10.078, 5.878], [3.114, 8.513, 10.45], [3.462, 4.786, 10.85], [7.142, 3.318, 17.298], [3.325, 0.536, 10.944], [6.309, 0.128, 6.073], [5.06, 5.32, 7.453], [4.991, 8.275, 12.216], [4.066, 6.26, 10.949], [3.267, 4.442, 9.29], [6.863, 2.955, 7.516], [2.055, 2.389, 6.842], [7.225, 3.838, 10.426], [2.481, 7.234, 12.799], [10.346, 6.828, 7.7], [1.585, 2.335, 8.4], [8.13, 5.674, 8.794], [1.066, 0.217, 12.159], [8.027, 0.519, 11.107], [8.699, 1.577, 12.156], [6.619, 6.899, 5.891], [2.703, 0.531, 12.464], [7.696, 1.239, 9.684], [7.588, 7.744, 12.245], [3.594, 10.123, 8.314], [2.75, 7.057, 6.054], [8.812, 5.568, 11.53], [4.66, 3.891, 11.442], [6.847, 10.115, 11.742], [6.418, 1.572, 5.313], [9.166, 7.465, 5.459], [9.042, 8.702, 18.359], [3.431, 10.082, 6.707], [10.021, 4.987, 5.948], [7.791, 7.989, 6.173], [2.642, 0.963, 6.343], [6.151, 4.342, 5.339], [6.517, 0.387, 7.658], [3.622, 7.605, 11.704], [9.333, 10.024, 10.873], [2.886, 9.941, 9.778], [5.893, 2.99, 10.919], [9.66, 3.036, 7.869], [8.527, 4.732, 10.132], [9.029, 7.041, 8.62], [10.364, 6.546, 6.089], [6.956, 3.012, 5.883], [6.589, 1.735, 8.543], [8.534, 3.008, 5.486], [9.867, 3.431, 6.294], [0.462, 2.794, 13.738], [6.434, 8.815, 12.645], [7.341, 9.453, 5.62], [6.012, 7.422, 24.68], [8.404, 9.171, 22.673], [3.204, 0.421, 24.628], [5.781, 5.804, 17.317], [5.683, 2.172, 22.869], [9.821, 0.418, 23.158], [6.011, 0.422, 24.681], [3.155, 9.172, 22.671], [9.337, 9.685, 16.564], [1.963, 1.76, 15.774], [0.492, 10.316, 17.446], [8.685, 2.166, 20.438], [6.05, 1.423, 17.975], [7.156, 9.171, 24.258], [2.123, 3.719, 20.537], [3.548, 2.266, 20.412], [4.57, 7.421, 23.154], [2.186, 6.683, 16.333], [2.849, 4.936, 16.603], [9.649, 2.19, 16.282], [3.964, 5.49, 18.426], [5.683, 5.671, 22.868], [3.154, 2.172, 22.671], [0.762, 0.418, 24.684], [3.154, 5.674, 22.672], [9.395, 5.342, 18.693], [8.452, 3.922, 24.632], [3.396, 5.556, 20.423], [1.907, 5.668, 24.259], [6.011, 3.922, 24.682], [0.432, 9.17, 22.871], [2.303, 1.265, 19.034], [7.157, 5.67, 24.259], [1.907, 2.169, 24.259], [7.366, 1.103, 14.488], [7.156, 2.17, 24.259], [0.762, 3.919, 24.687], [3.202, 3.921, 24.627], [6.829, 8.918, 20.233], [10.1, 2.477, 18.995], [8.404, 2.172, 22.674], [5.735, 9.617, 16.058], [9.449, 0.441, 21.042], [3.204, 7.422, 24.63], [9.82, 7.419, 23.159], [4.571, 3.922, 23.154], [7.577, 5.882, 16.498], [9.132, 7.232, 20.878], [4.537, 4.002, 21.068], [0.571, 4.304, 19.496], [0.432, 5.669, 22.872], [6.178, 2.157, 12.244], [4.747, 2.49, 18.861], [4.398, 7.289, 20.9], [0.431, 2.17, 22.874], [1.009, 1.71, 17.566], [9.683, 4.057, 21.041], [0.537, 8.893, 20.07], [0.764, 7.419, 24.684], [1.908, 9.168, 24.258], [9.82, 3.919, 23.16], [6.471, 6.412, 19.205], [8.453, 7.422, 24.633], [8.453, 0.42, 24.631], [4.193, 0.384, 20.968], [5.298, 8.316, 19.241], [4.571, 0.423, 23.156], [8.762, 9.209, 20.245], [5.682, 9.172, 22.868], [7.5, 1.124, 19.321], [8.404, 5.673, 22.674], [4.794, 4.702, 15.982], [1.537, 6.078, 19.722], [2.924, 1.977, 13.237], [3.062, 9.923, 13.541], [5.234, 10.076, 18.194], [7.413, 10.215, 16.732], [7.284, 3.884, 20.251], [0.74, 7.574, 18.04], [8.749, 4.224, 16.576], [9.098, 1.78, 14.165], [1.261, 10.028, 9.598], [8.04, 5.611, 20.41], [10.182, 5.001, 15.682], [2.306, 9.811, 20.438], [10.199, 7.445, 12.656], [8.031, 3.58, 14.585], [3.081, 8.652, 19.084], [10.234, 8.086, 15.926], [2.433, 4.131, 14.71], [5.198, 1.079, 16.033], [1.116, 8.759, 14.092], [1.562, 0.579, 21.476], [5.628, 2.712, 14.355], [9.899, 10.415, 14.652], [0.8, 5.329, 13.128], [5.396, 7.757, 17.124], [1.477, 3.854, 17.691]]}, "structure_after_r2SCAN": {"cell_angstrom": [10.5, 10.5, 30.0], "elements": "Si Si O O Si O Si O O O O O Si O O O Si O O O O Si O O Si O O O O O Si O O O O O O Si O O Si O O O Si O O O O O O Si O Si O O O Si O Si Si O Si Si Si Si Si O Si O Si O O O O Hf O Hf O O Hf O O Hf Hf Hf O Hf Hf O Hf O O O O O O O O Hf Hf O O O Hf Hf O Hf O O O O O Hf O O Hf Hf O O O Hf O O O O O Hf O O O Hf Hf O O O O Hf Hf Hf O O O O O O O O O O La U U O U O U O O O O O O La O La O La O O", "tags": "11101100101010010100111100111001100011101110011100100000011110100000011022212222111112112111122221212221221222112112221111211121112221221121212111111111111111111111111111", "positions_angstrom": [[8.84, 7.291, 11.591], [1.71, 2.734, 14.066], [9.315, 7.648, 10.069], [8.092, 8.083, 7.781], [0.17, 2.832, 9.133], [6.272, 9.397, 13.924], [3.524, 4.917, 7.806], [3.116, 3.634, 6.862], [0.132, 1.788, 10.346], [4.098, 6.416, 5.314], [2.136, 4.467, 11.529], [0.769, 2.7, 5.885], [0.392, 0.264, 10.758], [2.774, 8.664, 6.284], [2.64, 6.227, 7.447], [5.418, 2.171, 9.567], [5.498, 5.743, 5.947], [10.054, 4.143, 9.97], [1.29, 6.825, 5.359], [4.812, 10.078, 5.878], [3.043, 8.366, 10.212], [3.518, 4.772, 10.842], [6.634, 4.269, 16.688], [3.466, 0.325, 11.04], [6.309, 0.128, 6.073], [5.06, 5.32, 7.453], [4.842, 8.456, 12.05], [4.117, 6.235, 11.04], [3.363, 4.424, 9.289], [6.863, 2.955, 7.516], [2.055, 2.389, 6.842], [7.25, 3.807, 10.442], [2.342, 7.401, 12.646], [10.346, 6.828, 7.7], [1.585, 2.335, 8.4], [8.13, 5.674, 8.794], [1.215, 0.127, 12.207], [8.082, 0.5, 10.917], [8.566, 1.59, 12.002], [6.619, 6.899, 5.891], [2.839, 0.494, 12.554], [7.832, 1.296, 9.533], [7.4, 7.749, 12.106], [3.594, 10.123, 8.314], [2.75, 7.057, 6.054], [8.769, 5.638, 11.478], [4.736, 3.91, 11.465], [6.825, 10.089, 11.333], [6.418, 1.572, 5.313], [9.166, 7.465, 5.459], [8.442, 9.022, 17.854], [3.431, 10.082, 6.707], [10.021, 4.987, 5.948], [7.791, 7.989, 6.173], [2.642, 0.963, 6.343], [6.151, 4.342, 5.339], [6.517, 0.387, 7.658], [3.538, 7.632, 11.579], [9.439, 10.074, 10.841], [2.918, 9.895, 9.769], [5.925, 2.951, 10.922], [9.66, 3.036, 7.869], [8.513, 4.738, 10.112], [9.029, 7.041, 8.62], [10.364, 6.546, 6.089], [6.956, 3.012, 5.883], [6.589, 1.735, 8.543], [8.534, 3.008, 5.486], [9.867, 3.431, 6.294], [0.3, 2.955, 13.245], [6.329, 8.942, 12.382], [7.341, 9.453, 5.62], [5.561, 7.858, 24.096], [7.953, 9.607, 22.089], [2.753, 0.857, 24.044], [5.448, 6.094, 16.736], [5.232, 2.608, 22.285], [9.37, 0.854, 22.574], [5.56, 0.858, 24.097], [2.704, 9.608, 22.087], [8.565, 9.962, 16.018], [1.49, 1.831, 15.36], [-0.412, 10.825, 16.994], [8.215, 2.599, 19.853], [5.491, 1.574, 17.413], [6.705, 9.607, 23.674], [1.701, 4.123, 19.989], [3.131, 2.684, 19.816], [4.119, 7.857, 22.57], [1.714, 7.148, 15.785], [2.445, 5.417, 16.159], [9.365, 3.02, 15.872], [3.593, 5.876, 17.869], [5.232, 6.107, 22.284], [2.703, 2.608, 22.087], [0.311, 0.854, 24.1], [2.703, 6.11, 22.088], [9.024, 5.836, 18.1], [8.001, 4.358, 24.048], [2.964, 5.97, 19.876], [1.457, 6.104, 23.675], [5.56, 4.358, 24.098], [-0.018, 9.606, 22.287], [1.83, 1.578, 18.529], [6.706, 6.106, 23.675], [1.456, 2.605, 23.675], [7.228, 1.692, 14.701], [6.706, 2.606, 23.675], [0.311, 4.355, 24.103], [2.752, 4.357, 24.043], [6.265, 9.434, 19.572], [9.714, 2.885, 18.565], [7.953, 2.608, 22.09], [4.971, 9.914, 15.388], [8.922, 0.876, 20.473], [2.753, 7.858, 24.046], [9.369, 7.855, 22.575], [4.12, 4.358, 22.57], [7.198, 6.572, 15.777], [8.646, 7.676, 20.299], [4.118, 4.421, 20.48], [0.171, 4.702, 18.938], [-0.019, 6.105, 22.288], [6.11, 2.11, 12.246], [4.306, 2.865, 18.24], [3.972, 7.691, 20.313], [-0.02, 2.606, 22.29], [0.484, 2.05, 17.109], [9.19, 4.543, 20.452], [-0.019, 9.403, 19.536], [0.313, 7.855, 24.1], [1.458, 9.604, 23.674], [9.369, 4.355, 22.576], [6.108, 6.821, 18.648], [8.002, 7.858, 24.049], [8.002, 0.856, 24.047], [3.731, 0.814, 20.401], [4.746, 8.714, 18.601], [4.12, 0.859, 22.572], [8.204, 9.662, 19.707], [5.231, 9.608, 22.284], [7.083, 1.628, 18.638], [7.953, 6.109, 22.09], [4.336, 5.281, 15.364], [1.114, 6.482, 19.184], [2.86, 2.058, 13.076], [3.266, 10.073, 13.819], [4.416, 10.47, 17.62], [6.596, 10.378, 16.38], [6.813, 4.326, 19.664], [0.119, 7.993, 17.642], [8.399, 4.988, 15.924], [8.866, 2.226, 13.908], [1.318, 10.134, 9.612], [7.596, 6.021, 19.834], [9.945, 5.611, 15.042], [1.807, 10.217, 19.94], [10.034, 7.607, 12.598], [7.802, 4.13, 14.022], [2.493, 8.995, 18.588], [9.684, 8.43, 15.531], [2.154, 4.244, 14.444], [4.721, 1.511, 15.475], [0.924, 8.844, 14.07], [1.071, 0.993, 20.956], [5.332, 3.245, 14.065], [9.494, 10.825, 14.332], [0.645, 5.452, 12.754], [4.864, 8.132, 16.567], [1.096, 4.245, 17.177]]}, "run_times": ["melt and quench of 2 cells with the learned potential PET-MAD, 64 runs (170 atoms): 2,102 to 7,234 s each on 4 vCPUs (AMD EPYC, Intel Xeon).", "r²SCAN relaxation, 128 runs (170 atoms): 391 to 4,549 s each on 16 vCPUs (AMD EPYC, Intel Xeon).", "HSE06 single point, 4 runs (170 atoms): 601 to 2,364 s each on 16 vCPUs (AMD EPYC, Intel Xeon)."]}